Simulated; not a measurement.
{"formula": "LaMnSi2", "space_group": "P2_1/m", "property": "orbital make-up of the electronic states", "method": {"name": "r²SCAN, with Löwdin's projections of the states", "program": "our DFT code", "known_error": "In our tests on 61 crystals, our DFT code and VASP agreed within 0.05 eV on a centre and 1 point on a share nine times in ten, but another choice of orbitals often changes a share by 10 to 60% of itself, and typically moves a centre by 0.1 eV, or by 0.3 for an early metal's d and 0.7 for a metal's p."}, "notes": ["Our DFT code projects the states on free atoms' orbitals, made orthogonal by Löwdin's method, and our own script averages over energy, so counts and shares are approximate.", "A shell's centre is the mean energy of the middle 80% of its filled states, over all its element's atoms, and its marks are the means around their 10% and 90% points. Its count includes its share of the bonds, so a formally empty shell has one too.", "Energies are from the Fermi level, and states are counted down to −12 eV, or −17 for La 5d and Si 3p. A shell may have gaps between its marks, so its centre is a mean and needn't be a level. Weight in a distant band can pull a mark far out, and the centre too.", "Densities of states are of both spins, and are converged to about 5%, except beside narrow peaks and in dips. Those at the Fermi level are averaged over about 0.1 eV, so beside a steep edge they take in its tail.", "The rest of the states lies in shells that aren't named, such as most elements' outer s, or in no orbital, as between the atoms. Most metals' empty p shells aren't projected on, so their neighbours' counts and shares take in part of that weight.", "The d shell of La is wide enough to take in part of the neighbours' states, so its weight in the filled states and at the Fermi level can be too high.", "The f shell of La is empty in the free atom, so its count is mixed in from other states, and its weight in the filled states and at the Fermi level depends much on the projection.", "The remaining notes are on the crystal's structure and ground state.", "r²SCAN can give a metal moments that are too large, or that the real one lacks, and can choose the wrong order."], "caution": "The crystal's structure or ground state is in some doubt; see the notes after the results.", "values": {"filled_shells": {"La 5d": {"electrons_per_atom": 2.3, "centre_eV": -2.62, "lower_mark_eV": -7.8, "upper_mark_eV": -0.4}, "La 4f": {"electrons_per_atom": 0.2, "centre_eV": -1.84, "lower_mark_eV": -5.5, "upper_mark_eV": -0.3}, "Mn 3d": {"electrons_per_atom": 5.7, "centre_eV": -2.66, "lower_mark_eV": -4.3, "upper_mark_eV": -0.8}, "Si 3p": {"electrons_per_atom": 3.0, "centre_eV": -3.35, "lower_mark_eV": -7.3, "upper_mark_eV": -1.2}}, "states_at_the_fermi_level_per_eV_per_atom": 0.47, "mean_states_per_eV_per_atom_in_ranges_from_the_fermi_level": {"−1.5 to 0 eV": 0.52, "−0.3 to 0 eV": 0.4, "0 to 0.3 eV": 0.49, "0 to 1.5 eV": 0.61}, "shares_at_the_fermi_level_percent": {"Mn 3d": 36, "La 5d": 32, "Si 3p": 17, "La 4f": 4, "the rest": 11}, "states_at_the_fermi_level_per_eV_per_atom_of_its_element": {"La 5d": 0.59, "La 4f": 0.083, "Mn 3d": 0.68, "Si 3p": 0.16}}, "structure": {"cell": {"a": 4.648, "b": 3.965, "c": 8.611, "beta": 99.98}, "sites": [["La", "2e", 0.0644, 0.25, 0.1954], ["Mn", "2e", 0.393, 0.25, 0.6106], ["Si", "2e", 0.4701, 0.25, 0.9151], ["Si", "2e", 0.8584, 0.25, 0.5269]], "relaxed_in": "r²SCAN", "starting_structure": "a calculated one from the Alexandria database"}, "ground_state": {"method": "r²SCAN", "program": "our DFT code", "energy_above_hull_meV_per_atom": 22, "magnetic_order": "antiferromagnetic"}, "notes_on_the_results": {"notes": ["Within 1.5 eV of the Fermi level the density of states, per eV and atom and averaged over about 0.1 eV, is highest (0.95) at the upper end of that range. Within 1.5 eV of the Fermi level it is lowest (0.38) at −0.15 eV.", "The remaining notes are on the crystal's structure and ground state.", "Another structure of this formula, a measured one (COD 1518117) in space group Cmcm, lies 21 meV per atom below the crystal."]}, "run_times": {"this_property": ["Our DFT code, r²SCAN single point with density of states (16 atoms, 180 k-points, 1,088-point k-mesh for the density of states, spin-polarised): 67 s on 16 vCPUs (AMD EPYC)."]}}